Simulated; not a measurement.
{"formula": "Y2Sc2Si2C", "space_group": "I4/mmm", "property": "plasma frequency and Fermi velocity", "method": {"name": "r²SCAN", "program": "The DFT code and BoltzTraP2 26.3.1", "known_error": "In our tests on 28 metals, its plasma frequencies missed the measured ones by 13% in the median and were mostly too high, most of all in the magnets Fe and FeSn, at 1.7 and 2.6 times the measured."}, "notes": ["BoltzTraP2 interpolated the bands from 6981 irreducible k-points. The sums over the Fermi surface are at 300 K, without spin–orbit coupling. The plasma frequency is Drude's, unscreened. All electrons are taken to have one mean free path λ, which isn't calculated. Correlations that make electrons heavier are left out."], "caution": "Some of these results are doubtful; see the notes after them.", "values": {"plasma_frequency_eV": 1.16, "rms_fermi_velocity_1e5_m_per_s": 4.52, "resistivity_times_mean_free_path_1e-16_ohm_m2": 181, "lowest_plasma_frequency_eV": 0.92, "highest_plasma_frequency_eV": 1.53, "resistivity_times_mean_free_path_along_best_axis_1e-16_ohm_m2": 115, "resistivity_times_mean_free_path_along_worst_axis_1e-16_ohm_m2": 252}, "structure": {"cell": {"a": 4.381, "c": 14.994}, "sites": [["Y", "4e", 0, 0, 0.1658], ["Sc", "4c", 0, 0.5, 0], ["Si", "4e", 0, 0, 0.3677], ["C", "2a", 0, 0, 0]], "relaxed_in": "r²SCAN", "starting_structure": "a calculated one from the Alexandria database"}, "ground_state": {"method": "r²SCAN", "program": "dft", "energy_above_hull_meV_per_atom": 0, "magnetic_order": "none"}, "notes_on_the_results": {"notes": ["The plasma frequency is 0.92 eV in the ab plane and 1.53 along c, with a root mean square of 1.16. On their own k-mesh, these sums have 0.052 states per eV and atom at the Fermi level.", "The resistivity times λ is 252 × 10⁻¹⁶ Ω m² in the ab plane and 115 along c, with a harmonic mean of 181.", "In this method it has few carriers, whose number rests on a slight overlap of the bands, so these figures are only rough."]}, "run_times": {"this_property": ["r²SCAN single point with band energies, 2 runs (7 atoms, 400 k-points): 10 s (bands at 60 k-points) and 12 s (bands at 161 k-points) on 4 vCPUs (AMD EPYC).", "r²SCAN single point with band energies, 11 runs (7 atoms, 400 k-points): from 8 s (bands at 320 k-points) to 26 s (bands at 2,327 k-points) on 16 vCPUs (AMD EPYC), summing to 2.9 min.", "BoltzTraP2, band interpolation and Boltzmann transport, 5 runs (7 atoms): from 3 s (6 bands, 60 irreducible k-points) to 39 s (6 bands, 2,360 irreducible k-points) on 4 vCPUs (AMD EPYC), summing to 57 s.", "BoltzTraP2, band interpolation and Boltzmann transport (7 atoms, 6 bands, 6,981 irreducible k-points): 4.5 min on 32 vCPUs (Intel Xeon).", "Together these used 3.3 vCPU-hours."]}}